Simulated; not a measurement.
{"formula": "ZrV2B4", "space_group": "Immm", "property": "Bader charges", "method": {"name": "r²SCAN, with Bader's analysis of the density", "program": "our DFT code", "known_error": "In our tests on over 100 crystals, our DFT code's and VASP's mean charges of an element differed by 0.01 e in the median, and by about 0.3 e at most, in perchlorates, where our DFT code's match a calculation with all the electrons."}, "notes": ["Sites are numbered by element in the order of the structure's list, and are given only where an element's atoms differ by 0.05 e or more.", "A Bader charge is not an oxidation state: in a salt it's usually smaller, and in an alloy it also counts how the atoms share the space.", "Our own script averages the atoms' charges, and gives any maximum of the density on a bond between two like atoms of a non-metal or metalloid to those atoms.", "Electrons between the atoms, as in an electride, count as an atom's unless the density has a maximum there."], "structure": {"cell": {"a": 3.066, "b": 3.239, "c": 13.562}, "sites": [["Zr", "2a", 0, 0, 0], ["V", "4j", 0.5, 0, 0.1894], ["B", "4i", 0, 0, 0.4276], ["B", "4j", 0.5, 0, 0.3584]], "relaxed_in": "r²SCAN", "starting_structure": "a calculated one from the Alexandria database"}, "values": {"mean_charges_e": {"Zr": 1.67, "V": 1.11, "B": -0.97}, "charges_of_unlike_sites_e": {"B1": -0.93, "B2": -1.02}, "mean_basin_volumes_Å3": {"Zr": 10.8, "V": 9.6, "B": 9.4}}, "ground_state": {"method": "r²SCAN", "program": "our DFT code", "energy_above_hull_meV_per_atom": 124, "magnetic_order": "none"}, "run_times": {"this_property": ["Our DFT code, r²SCAN single point with Bader charges (7 atoms, 1,280 k-points): 30 s on 4 vCPUs (Intel Xeon)."]}}